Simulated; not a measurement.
{"formula": "BaRhPF", "space_group": "P4/nmm", "property": "plasma frequency and Fermi velocity", "method": {"name": "r²SCAN", "program": "The DFT code and BoltzTraP2 26.3.1", "known_error": "In our tests on 28 metals, its plasma frequencies missed the measured ones by 13% in the median and were mostly too high, most of all in the magnets Fe and FeSn, at 1.7 and 2.6 times the measured."}, "notes": ["BoltzTraP2 interpolated the bands from 312 irreducible k-points. The sums over the Fermi surface are at 300 K, without spin–orbit coupling. The plasma frequency is Drude's, unscreened. All electrons are taken to have one mean free path λ, which isn't calculated. Correlations that make electrons heavier are left out.", "These are the figures of the magnetic order that is given, and can change much with that order."], "caution": "Some of these results are doubtful; see the notes after them.", "structure": {"origin_choice": 2, "cell": {"a": 4.093, "c": 9.363}, "sites": [["Ba", "2c", 0.25, 0.25, 0.3268], ["Rh", "2a", 0.75, 0.25, 0], ["P", "2c", 0.25, 0.25, 0.8744], ["F", "2b", 0.75, 0.25, 0.5]], "relaxed_in": "r²SCAN", "starting_structure": "a calculated one from the Alexandria database"}, "values": {"plasma_frequency_eV": 3.3, "rms_fermi_velocity_1e5_m_per_s": 5.2, "resistivity_times_mean_free_path_1e-16_ohm_m2": 24.1, "lowest_plasma_frequency_eV": 0.11, "highest_plasma_frequency_eV": 4.04, "resistivity_times_mean_free_path_along_best_axis_1e-16_ohm_m2": 16.1, "resistivity_times_mean_free_path_along_worst_axis_1e-16_ohm_m2": null, "spin_polarisation_of_current_percent": 28}, "ground_state": {"method": "r²SCAN", "program": "dft", "energy_above_hull_meV_per_atom": 9, "magnetic_order": "ferromagnetic", "kind_of_order_is_decided_in_this_method": false}, "notes_on_the_results": {"notes": ["The plasma frequency is 4.04 eV in the ab plane and 0.11 along c, with a root mean square of 3.30.", "The resistivity times λ is 16.1 × 10⁻¹⁶ Ω m² in the ab plane and 23000 along c, with a harmonic mean of 24.1. A product of over 999 isn't given as a value, since it is only rough, and the k-mesh's noise can make it far too low.", "The mean plasma frequency is 2.64 eV for the majority spin and 1.98 eV for the minority spin, which add in squares. In these sums the two spins have 0.19 and 0.11 states per eV and atom, with root-mean-square velocities of 5.26 and 5.11 × 10⁵ m/s. With one relaxation time, the current's spin polarisation is 28%, in favour of the majority spin.", "A plasma frequency under 0.2 eV may be mostly the k-mesh's noise.", "The remaining notes are on the crystal's structure and ground state.", "The magnetic order is undecided, since the lowest states are too close to rank with confidence. DFT often gives a metal weak moments that the real one lacks, so this one's may not be real."]}, "run_times": {"this_property": ["r²SCAN single point with band energies, 5 runs (8 atoms, 576 k-points, spin-polarised): from 16 s (bands at 60 k-points) to 29 s (bands at 320 k-points) on 16 vCPUs (AMD EPYC), summing to 1.8 min.", "BoltzTraP2, band interpolation and Boltzmann transport, 3 runs (8 atoms, 8 bands): from 5 s (60 irreducible k-points) to 6 s (135 irreducible k-points) on 4 vCPUs (AMD EPYC), summing to 16 s.", "Together these used 30 vCPU-minutes."]}}